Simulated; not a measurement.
{"formula": "C26H30N4S4", "space_group": "P-1", "property": "spin–orbit splittings at the band edges", "method": {"name": "r²SCAN with spin–orbit coupling", "program": "dft", "known_error": "In our tests on 11 semiconductors with no atom heavier than tellurium, r²SCAN's split-off energies were typically 5% under the measured ones (in Carrier and Wei, arXiv:cond-mat/0403409), while its gaps are usually too narrow, and its spin splittings have had only one test against measurement (Sakano et al., arXiv:1205.3005)."}, "notes": ["The bands, and so the gap, were made self-consistent with spin–orbit coupling, with no atom moved.", "The crystal has an inversion, which with time reversal keeps every level twofold, so no band's spins are split.", "Coordinates of k are in the reciprocal axes of the conventional cell.", "The remaining notes are on the crystal's structure and ground state.", "In a crystal of molecules, the gap in r²SCAN+rVV10 was typically 35 to 45% narrower than by G₀W₀ in our tests."], "values": {"r²SCAN_gap_without_the_coupling_eV": 2.06, "r²SCAN_gap_with_the_coupling_eV": 2.06, "valence_top_at": "near k = (−0.19, 0.38, 0.02)", "conduction_bottom_at": "zone-boundary point k = (0.5, −0.5, 0)", "valence_spin_splitting_meV": 0, "valence_spin_splitting_coefficient_α_eV_Å": 0, "conduction_spin_splitting_meV": 0, "conduction_spin_splitting_coefficient_α_eV_Å": 0}, "structure": {"cell": {"a": 8.527, "b": 8.644, "c": 9.836, "alpha": 105.12, "beta": 93.24, "gamma": 118.1}, "sites": [["C", "2i", 0.0435, 0.3982, 0.0651], ["C", "2i", 0.0718, 0.5419, 0.8752], ["C", "2i", 0.1138, 0.4381, 0.9437], ["C", "2i", 0.1307, 0.0241, 0.3829], ["C", "2i", 0.1418, 0.5864, 0.7517], ["C", "2i", 0.1847, 0.7135, 0.5788], ["C", "2i", 0.2429, 0.2794, 0.9802], ["C", "2i", 0.2437, 0.0169, 0.2704], ["C", "2i", 0.2783, 0.622, 0.5433], ["C", "2i", 0.3429, 0.9119, 0.2828], ["C", "2i", 0.3535, 0.1874, 0.9635], ["C", "2i", 0.4433, 0.1901, 0.8342], ["C", "2i", 0.4504, 0.9101, 0.1649], ["H", "2i", 0.0233, 0.8849, 0.3744], ["H", "2i", 0.065, 0.1032, 0.3701], ["H", "2i", 0.1559, 0.9526, 0.1626], ["H", "2i", 0.1677, 0.7978, 0.5217], ["H", "2i", 0.2146, 0.0901, 0.492], ["H", "2i", 0.2447, 0.7692, 0.2757], ["H", "2i", 0.2664, 0.0431, 0.9591], ["H", "2i", 0.3477, 0.6169, 0.4551], ["H", "2i", 0.3446, 0.1583, 0.2766], ["H", "2i", 0.3393, 0.1226, 0.7347], ["H", "2i", 0.3562, 0.8467, 0.0602], ["H", "2i", 0.4346, 0.9771, 0.3889], ["H", "2i", 0.458, 0.2525, 0.0627], ["H", "2i", 0.4551, 0.9464, 0.8283], ["H", "2i", 0.467, 0.6665, 0.1618], ["N", "2i", 0.1087, 0.693, 0.6951], ["N", "2i", 0.225, 0.3693, 0.8992], ["S", "2i", 0.1239, 0.2699, 0.1208], ["S", "2i", 0.2724, 0.5052, 0.6608]], "relaxed_in": "r²SCAN+rVV10", "starting_structure": "a measured one from the Crystallography Open Database"}, "ground_state": {"method": "r²SCAN+rVV10", "program": "dft", "energy_above_hull_meV_per_atom": 143, "magnetic_order": "none"}, "notes_on_the_results": {"notes": ["Without the coupling, neither edge is a threefold level that lies clear of the other bands, so no split-off energy is given."]}, "run_times": {"this_property": ["r²SCAN single point, 2 runs (64 atoms): 13 s (18 k-points) and 24 s (80 k-points) on 16 vCPUs (Intel Xeon).", "r²SCAN single point with band energies, 3 runs (64 atoms, 18 k-points): from 9 s (bands at 39 k-points) to 29 s (bands at 98 k-points) on 16 vCPUs, summing to 51 s.", "r²SCAN+SOC single point with band energies (64 atoms, 18 k-points, with a search for the band edges over many further k-points): 40 s on 16 vCPUs (Intel Xeon).", "Together these used 34 vCPU-minutes."]}}